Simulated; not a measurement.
{"formula": "PbBr3", "space_group": "C2/m", "property": "band gap", "method": {"name": "HSE06, without phonons or spin–orbit coupling, but for the values that name the coupling", "program": "dft", "known_error": "In our tests on 150 semiconductors to which it gave 1 to 4 eV, HSE06 missed the measured gap by 0.3 eV on average, and was up to about 1 eV too narrow in ionic ones."}, "notes": ["HSE06's band edges were sought on its k-mesh, at points where the ground state's bands lie at or near their edges, and where its own levels pointed to a narrower gap. So a place that symmetry doesn't fix is usually taken from those bands, and is only rough.", "The change that spin–orbit coupling makes to the gap is from HSE06 made self-consistent with it.", "In our tests on 16 gaps under 4 eV, HSE06 with the coupling was 0.2 eV narrower than measured on average, and it can be 1 eV narrower in an ionic crystal.", "Coordinates of k are in the reciprocal axes of the conventional cell."], "values": {"band_gap_eV": 2.58, "gap_type": "indirect", "valence_top_at": "near k = (0.2, 0.2, −0.2)", "conduction_bottom_at": "near k = (0.04, 0.38, −0.5)", "least_direct_gap_eV": 2.67, "least_direct_gap_at": "near k = (0.08, 0.35, −0.42)", "band_gap_with_spin_orbit_eV": 2.48, "least_direct_gap_with_spin_orbit_eV": 2.56}, "structure": {"cell": {"a": 13.334, "b": 4.394, "c": 10.734, "beta": 116.72}, "sites": [["Pb", "4i", 0.2082, 0, 0.3025], ["Br", "4i", 0.0563, 0, 0.9362], ["Br", "4i", 0.173, 0, 0.7615], ["Br", "4i", 0.3909, 0, 0.5822]], "relaxed_in": "r²SCAN+rVV10", "starting_structure": "a calculated one from the Alexandria database"}, "ground_state": {"method": "r²SCAN+rVV10", "program": "dft", "energy_above_hull_meV_per_atom": 47, "band_gap_eV": 1.99, "band_gap_with_spin_orbit_eV": 1.88, "magnetic_order": "none"}, "notes_on_the_results": {"notes": ["The remaining notes are on the crystal's structure and ground state.", "The crystal's relaxation began in space group P-1 with 8 atoms in the primitive cell, and ended within 0.03 Å of the higher symmetry of space group C2/m."]}, "run_times": {"this_property": ["HSE06 single point with band energies, 2 runs (8 atoms): 12 s (16 k-points, bands at 5 k-points) and 23 s (40 k-points, bands at 11 k-points) on 16 vCPUs (Intel Xeon).", "HSE06+SOC single point with band energies (8 atoms, 16 k-points, bands at 5 k-points): 77 s on 16 vCPUs (Intel Xeon).", "Together these used 30 vCPU-minutes."]}}